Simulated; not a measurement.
{"formula": "Be2B", "space_group": "Fm-3m", "property": "the elastic constants, and the bulk, shear and Young's moduli", "method": {"name": "small strains, starting from the crystal as relaxed in optB88-vdW", "program": "VASP 6.6.1", "run_in": "optB88-vdW", "as_run": ["VASP strained the relaxed crystal, in optB88-vdW."], "in_general": "The cell is strained slightly along each independent direction, its atoms are relaxed, and the elastic constants are read from the stresses, in the ground state's own method and magnetic order. The moduli are Hill's means for a dense polycrystal at 0 K. They say how a perfect crystal gives at first, and nothing of when it yields or breaks. Our DFT code, VASP or ABINIT gives the forces and stresses, and our own scripts fit the constants to them. Outside our DFT code they also relax the atoms, and they correct VASP's stress for its cutoff."}, "notes": ["VASP strained the relaxed crystal, in optB88-vdW."], "structure": {"cell": {"a": 4.567}, "sites": [["Be", "8c", 0.25, 0.25, 0.25], ["B", "4a", 0, 0, 0]], "relaxed_in": "optB88-vdW", "starting_structure": "a measured one from the Crystallography Open Database"}, "values": {"bulk_modulus_in_GPa": 147, "shear_modulus_in_GPa": 114, "Young's_modulus_in_GPa": 272}, "notes_on_the_results": {"notes": ["Elastic constants in GPa (atoms relaxed under strains of about 2%): C₁₁ = 262, C₁₂ = 88.9, C₄₄ = 138.", "A polycrystal, by Hill's mean: bulk modulus 147 GPa, shear modulus 114 GPa, Young's modulus 272 GPa, Poisson's ratio 0.19."]}, "run_times": {"this_calculation": ["The learned potential PET-OMat, finite-difference Hessian to precondition DFT's relaxation, 2 runs (3 atoms): 7 to 8 s each on 4 vCPUs (AMD EPYC).", "VASP, optB88-vdW relaxation in a fixed cell for the elastic constants, 2 runs (3 atoms, 23×23×23 k-mesh, 3 steps): 67 to 96 s each on 16 vCPUs.", "Together these used 44 vCPU-minutes."]}}